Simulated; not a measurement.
{"formula": "CaMoO4", "space_group": "I4_1/a", "property": "barrier to an ion's migration", "of": {"ion": "Ca", "charge": 2, "mechanism": "vacancy", "path": "the easiest"}, "method": {"name": "r²SCAN in a supercell, on paths from nudged elastic bands in the learned potential PET-MAD", "program": "The DFT code, with UPET 0.3.1 and ASE 3.30 for the paths", "known_error": "For doubly charged ions in crystals without moments we have compared only four barriers with measurements, which plain r²SCAN missed by 0.1 to 0.3 eV, three of them too low."}, "notes": ["The barrier is the least energy, above the lowest form of one isolated vacancy, at which the hops that were found join into an endless path. The energy to make the vacancy, its binding to other defects, and zero-point motion are left out.", "The supercell has 96 atoms and repeats every 10.5 Å, with the crystal's lattice held. The vacancy is made by removing Ca²⁺, against a uniform background charge, so no polaron goes with it.", "The potential's own values and the size corrections come from structures that the learned potential PET-MAD relaxed and DFT didn't. The potential was trained on r²SCAN, and has no notion of charge.", "Each energy has its own size correction, for the strain between the defect and its periodic copies, which the potential finds in a cell of 192 atoms. By a sum over point charges, the charge's interaction with its copies makes the barrier too high by about 0.6 eV divided by the static permittivity, which wasn't calculated.", "Fixed settings of the search for hops, unless a run says otherwise: BFGS relaxes the defect's forms to 0.015 eV/Å or for 150 steps, whichever comes first. A band starts with 5 to 9 images between its ends, and has springs of 1 eV/Å² and the improved tangent. FIRE moves it to 0.3 eV/Å or for 25 steps, and then, with its top image climbing and looser limits for the others, to 0.04 eV/Å or for 80 steps. A band that passes a resting place is split there. A top image that hasn't settled is then moved on its own, by BFGS. A hop is given up if its ends relax to other places, if over 0.12 eV/Å is left on its top image, or if an atom jumps over 2.2 Å between images. In a larger cell BFGS relaxes each form and saddle to 0.01 eV/Å or for 110 steps, with a saddle kept from moving along its band. Any band still running 120 minutes into the search is stopped, and so is any relaxation at 180 minutes.", "Fixed settings of DFT's correction of a hop: it takes up to 10 quasi-Newton steps, which start from the potential's force constants and move no atom over 0.2 Å. They end once the next is predicted to change the energy by under 0.02 eV, or 0.06 after the last that is allowed, and that change is added. A saddle whose first forces reach 0.15 eV/Å (rms) is also tested by a step off it, if any step is left.", "The remaining notes are on the crystal's structure and ground state.", "In a wide-gap oxide of Ti, V, Nb, Ta, Mo or W, the gap in r²SCAN is typically 0 to 15% below the measured edge of absorption, by our tests."], "caution": "Some of these results are doubtful; see the notes after them.", "values": {"barrier_eV": 1.97, "path_crosses_the_crystal": "in all three directions", "hops_calculated_in_DFT": [{"between": "two Ca sites", "length_Å": 3.86, "direction": "along ⟨201⟩", "saddle_above_the_lowest_form_eV": 1.97}], "neighbours_of_the_moving_ion": {"at_the_limiting_saddle": "4 O at 2.10 to 2.38 Å", "nearest_other_atom_there": "O at 3.05 Å", "nearest_O_there_had_they_not_moved": "1.51 to 2.53 Å", "nearest_O_when_it_is_on_its_lattice_site": "8 at 2.45 Å"}, "size_correction_in_the_barrier_eV": -0.08, "by_the_learned_potential_alone": {"barrier_eV": 1.83, "energies_along_the_limiting_hop_without_size_correction_eV": [0.0, 0.33, 0.95, 1.58, 1.91, 1.5, 0.89, 0.32, 0.01], "limiting_hop_bows_by_Å": 0.2}}, "structure": {"origin_choice": 2, "cell": {"a": 5.226, "c": 11.382}, "sites": [["Ca", "4a", 0, 0.25, 0.125], ["Mo", "4b", 0, 0.25, 0.625], ["O", "16f", 0.1505, 0.0075, 0.7098]], "relaxed_in": "r²SCAN", "starting_structure": "a measured one from the Crystallography Open Database"}, "ground_state": {"method": "r²SCAN", "program": "dft", "energy_above_hull_meV_per_atom": 0, "magnetic_order": "none"}, "notes_on_the_results": {"notes": ["On the potential's vacancy and saddle, r²SCAN found forces of 0.07 eV/Å (rms). Relaxing them in r²SCAN moved atoms by up to 0.05 Å. That took 1 step for the vacancy and 1 step for the saddle.", "In the supercell the potential has 1.91 eV for the saddle that limits its own easiest path, and on the same structures, with no atom moved, a second potential, PET-OMat, has 1.94 eV.", "The search follows a limited number of forms and hops, and can miss a lower path. Of 2 candidate hops, 1 was followed to a saddle.", "The remaining notes are on the crystal's structure and ground state.", "Learned potentials relaxed some other structures of this formula and put them higher, and DFT didn't calculate them, so one may still be lower."]}, "run_times": {"this_property": ["The learned potential PET-MAD, relaxations and nudged elastic bands for a vacancy's hops (95 atoms, at least 1 path, minima and saddles relaxed again with 191 atoms): 3.2 min on 16 vCPUs (AMD EPYC).", "The learned potential PET-MAD, finite-difference Hessian to precondition DFT's steps, 2 runs (95 atoms): 3.1 min each on 4 vCPUs (AMD EPYC).", "r²SCAN single point, 4 runs (95 atoms, 1 k-point, charged cell): 29 to 36 s each on 4 vCPUs (AMD EPYC), summing to 2.2 min.", "Together these used 85 vCPU-minutes."]}}